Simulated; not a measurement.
{"formula": "MnRhSi", "space_group": "P-62m", "property": "magnetocrystalline anisotropy and orbital moments", "method": {"name": "r²SCAN with spin–orbit coupling, in the projected form, by second variation, summed by tetrahedra, without the spins' canting", "program": "dft", "known_error": "On 20 ferromagnetic metals in our tests, given their measured structures and orders, it had the measured easy direction for 16 and the anisotropy constant within a factor of two for 10, but another order can reverse its sign. r²SCAN has no unique form for spins that can tilt. On 60 random magnets with small cells, in the DFT code but with smearing, older PAW data and coarser k-meshes, the spin–orbit part in its multicollinear form, which we trust less, differed from the projected form's by a median of 21%, and had the other sign for 6."}, "notes": ["The anisotropy is for 0 K, and includes the dipolar energy. We haven't tested the orbital moments against measurements.", "An element's sites are numbered as they come in the structure.", "The remaining notes are on the crystal's structure and ground state.", "r²SCAN can give a metal moments that are too large, or that the real one lacks, and can choose the wrong order.", "r²SCAN's large moments on Mn made several metals' volumes over 5% too large in our tests."], "structure": {"cell": {"a": 6.363, "c": 3.545}, "sites": [["Mn", "3f", 0.4071, 0, 0], ["Rh", "3g", 0.7424, 0, 0.5], ["Si", "1a", 0, 0, 0], ["Si", "2d", "1/3", "2/3", 0.5]], "relaxed_in": "r²SCAN", "starting_structure": "a calculated one from the Open Quantum Materials Database"}, "values": {"anisotropy_constant_MJ_per_m3": -0.63, "anisotropy_energy_meV_per_magnetic_atom": -0.16, "easy_plane_at_right_angles_to": "c", "direction_is_clear_of_the_k_point_error": true, "field_that_turns_it_out_of_the_plane_T": 1.4, "spin_magnetisation_T": 1.12, "orbital_moments_μB": {"spins along c": {"Mn": 0.02, "Rh": 0.021}, "spins along a": {"Mn": 0.019, "Rh": 0.016}}}, "ground_state": {"method": "r²SCAN", "program": "dft", "energy_above_hull_meV_per_atom": 0, "magnetic_order": "ferromagnetic"}, "notes_on_the_results": {"notes": ["Spin–orbit coupling is added to the collinear state by second variation. In r²SCAN the spin moments within atomic spheres are Mn 3.77, Rh 0.27, Si2 −0.13 μB.", "The spins lie in the plane at right angles to c. Along c they cost 0.163 meV per magnetic atom more, so K = −0.63 MJ/m³, to within about 0.02 from the k-points and how they are summed.", "In meV per magnetic atom, the energy along a less that along c is made of −0.165 from spin–orbit coupling in second variation with smearing, +0.008 from removing the smearing and −0.006 from the dipolar fields between the atoms (without a sample's shape). Half the change in each element's spin–orbit energy is Mn −0.007, Rh −0.162, Si −0.003. That splits what two elements cause together equally between them, and would add up to the first part if second order were exact.", "Orbital moments are means over a site's atoms, projected on orthogonalised (Löwdin) atomic orbitals, in second variation, and positive where parallel to the atom's spin.", "As a magnet it has no easy axis, and so no magnetic hardness.", "The dipolar part is summed over the spin density of the run without spin–orbit coupling. It leaves out each atom's field on itself, taking an atom to be all the points that lie nearest to it. With touching spheres as the atoms, it would be −0.005 meV per magnetic atom, in place of −0.006.", "In its projected form, r²SCAN sees the spin density only along the direction that is being tested, so a tilt of the spins away from that direction has no exchange field. Symmetry lets the spins cant when they lie along some of these directions. The projected form leaves out the energy of that canting, which can exceed the whole anisotropy, and reverse its sign.", "The finest k-mesh has 10,692 points. The directions' energies are summed on it by tetrahedra, which have no smearing but converge more slowly with the k-mesh. The density, the spin and orbital moments and the elements' shares have a Gaussian smearing of 0.1 eV. The PAW data and the cutoff, of 528 eV, are the defaults of the DFT code."]}, "run_times": {"this_property": ["r²SCAN single point (9 atoms, 396 k-points, spin-polarised): 33 s on 4 vCPUs (Intel Xeon).", "NumPy and SciPy, dipolar sum over the spin density: 8 s on 4 vCPUs (Intel Xeon).", "r²SCAN single point with force-theorem magnetic anisotropy, continued from the converged state, 2 runs (9 atoms, 396 k-points, spin-polarised): 4.5 min (3,168-point k-mesh for the non-self-consistent bands) and 8.6 min (10,692-point k-mesh for the non-self-consistent bands) on 4 vCPUs (Intel Xeon).", "Together these used 55 vCPU-minutes."]}}